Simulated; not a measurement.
{"material": "amorphous Zr₅₅Al₂₇Ni₁₈", "nominal_atomic_percent": {"Al": 27.0, "Ni": 18.0, "Zr": 55.0}, "how_its_cells_were_made": "The learned potential PET-MAD-S 1.6 cooled 6 melts of about 100 atoms (starting temperature 2100 to 2400 K) at 23 to 26 K/ps, with its pressure corrected to DFT's, to 45% of their starting temperature, and then to 300 K in a few ps. VASP, in r²SCAN at one k-point, without spin, then relaxed each glass's atoms and volume at 0 K. So fast a quench leaves more disorder than a real glass has, and the composition may really crystallise or unmix.", "cell": "Number 2 of 6. One cell's values scatter about the glass's.", "atoms_in_the_cell": {"Al": 28, "Ni": 18, "Zr": 56}, "structure": {"method": "A learned potential's quench, relaxed in r²SCAN by VASP.", "cubic_cell_side_angstrom": 12.436, "positions_angstrom": {"Al": [[9.28, 12.25, 9.65], [11.97, 1.97, 0.54], [7.13, 8.14, 10.38], [3.3, 10.74, 1.58], [10.98, 4.11, 2.09], [10.24, 9.26, 0.69], [1.63, 12.04, 12.35], [8.33, 5.96, 9.29], [4.8, 7.59, 11.4], [10.02, 0.89, 7.51], [6.71, 2.67, 12.36], [7.15, 4.25, 4.47], [1.73, 2.1, 11.53], [2.25, 10.52, 8.22], [8.64, 2.56, 6.04], [6.25, 3.49, 6.91], [1.87, 0.44, 4.56], [7.22, 10.46, 9.06], [7.91, 10.98, 4.69], [4.18, 0.23, 3.2], [10.07, 6.0, 3.92], [5.17, 8.3, 5.7], [1.64, 4.25, 6.31], [0.58, 8.82, 3.83], [3.3, 4.85, 2.8], [4.67, 1.26, 7.41], [12.2, 9.16, 8.2], [9.66, 11.93, 1.91]], "Ni": [[9.14, 7.65, 2.23], [9.96, 3.62, 4.32], [3.79, 3.69, 7.51], [4.96, 11.39, 8.55], [10.3, 7.39, 8.55], [4.86, 6.05, 0.95], [11.68, 5.1, 5.6], [1.02, 4.45, 2.0], [1.88, 8.21, 9.0], [0.55, 10.25, 10.34], [12.04, 0.69, 6.07], [2.83, 6.09, 7.73], [2.41, 10.59, 3.87], [10.87, 1.66, 2.55], [6.62, 6.14, 5.99], [8.09, 10.05, 2.34], [6.46, 10.23, 6.48], [4.32, 8.62, 1.1]], "Zr": [[2.2, 2.16, 2.0], [9.91, 9.35, 9.99], [5.57, 5.87, 8.55], [11.59, 6.94, 1.7], [0.4, 4.64, 11.98], [9.71, 10.49, 6.91], [0.03, 7.69, 10.98], [5.63, 10.03, 3.3], [3.65, 2.59, 4.98], [2.27, 6.75, 0.73], [6.96, 8.22, 0.89], [2.75, 9.54, 11.23], [9.2, 1.2, 12.2], [5.33, 10.5, 11.6], [4.16, 5.58, 5.63], [7.29, 0.23, 7.27], [9.45, 6.79, 11.85], [10.37, 9.73, 3.62], [8.22, 10.86, 11.98], [6.41, 0.5, 10.3], [10.9, 4.94, 9.54], [3.23, 8.13, 3.33], [0.24, 6.28, 7.85], [3.12, 0.29, 9.8], [0.11, 2.7, 4.25], [6.62, 5.43, 11.49], [0.97, 5.96, 4.08], [0.13, 11.96, 2.57], [3.98, 11.24, 5.96], [5.08, 3.06, 9.66], [11.33, 11.62, 11.74], [10.03, 0.4, 4.65], [1.68, 3.61, 9.14], [2.76, 6.11, 10.27], [8.01, 5.26, 1.83], [5.71, 6.48, 3.22], [1.81, 1.43, 7.19], [5.39, 2.97, 2.49], [7.99, 7.97, 4.55], [3.78, 3.98, 12.36], [12.27, 12.06, 8.69], [2.16, 8.24, 6.33], [9.06, 5.37, 6.59], [4.61, 8.81, 8.62], [11.44, 2.09, 10.11], [8.39, 2.94, 9.1], [7.66, 8.14, 7.49], [9.62, 3.88, 11.97], [11.48, 3.18, 7.14], [0.31, 10.77, 5.8], [0.73, 9.48, 1.07], [4.23, 0.87, 0.13], [6.8, 0.05, 1.7], [10.97, 7.86, 5.9], [8.44, 2.4, 2.62], [6.44, 1.05, 4.72]]}}, "density": {"method": "The volume that VASP's r²SCAN gave after the learned potential's quench.", "known_error": "Against 31 measured amorphous metals it was 3% high on average, and its root-mean-square error in a change was 9%.", "g_per_cm3": 5.98}, "resistivity": {"method": "Calculated by the Kubo–Greenwood formula, in r²SCAN without spin, by our plane-wave PAW DFT code, at 500 eV on a shifted 3×3×3 mesh. The formula's delta function is broadened to a half-width of 0.1 eV at 1/e of its height. The conductivity is averaged over the axes. The structure is VASP's relaxed one, with no thermal motion, so the temperature enters only by the Fermi function. Spin–orbit coupling, localisation beyond the cell, and a real sample's impurities, voids and surfaces are left out.", "known_error": "It narrowly missed our bar on 93 measured amorphous metals with under 40% of Mn, Fe and Co. It was about 10% low on average, and the root-mean-square error of the logarithm was 26% (32% among films), against 53% for one constant. By a split made afterwards, the 71 that are based on transition metals give 21% against 28%, with 83% of clearly different pairs in the right order, where our bar is 85%. All ten that measure over 300 µΩ cm came out at 0.4 to 0.7 of that. Only one of the 93 held nitrogen, and none was a boride or phosphide of an early transition metal.", "at_300_k_microohm_cm": 170.0, "at_other_broadenings_microohm_cm": {"0.05 eV": 175.0, "0.2 eV": 174.0, "0.4 eV": 176.0}, "notes_on_the_results": {"cautions": ["Among the checked alloys that were calculated at 100 to 200 µΩ cm, one constant did as well as this method (22%), so a small difference from another such alloy may not be real."]}}, "density_of_states": {"method": "Our sums over the same levels, in r²SCAN without spin, by our plane-wave PAW DFT code, each broadened by exp(−x²/s²) with s = 0.15 eV, and counting both spins.", "known_error": "It wasn't checked against measurements. A measured Sommerfeld coefficient is larger than the bare one, by the electrons' coupling to vibrations and spins.", "at_the_fermi_level_per_ev_and_atom": 0.87}, "run_times": ["r²SCAN ground state and Kubo–Greenwood sums in our DFT code (102 atoms): 272 s on 16 vCPUs (AMD EPYC)."]}